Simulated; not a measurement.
{"formula": "BiP2O7", "space_group": "P2_1", "property": "orbital make-up of the electronic states", "method": {"name": "r²SCAN, with Löwdin's projections of the states", "program": "our DFT code", "known_error": "In our tests on 61 crystals, our DFT code and VASP agreed within 0.05 eV on a centre and 1 point on a share nine times in ten, but another choice of orbitals often changes a share by 10 to 60% of itself, and typically moves a centre by 0.1 eV, or by 0.3 for an early metal's d and 0.7 for a metal's p."}, "notes": ["Our DFT code projects the states on free atoms' orbitals, made orthogonal by Löwdin's method, and our own script averages over energy, so counts and shares are approximate.", "A shell's centre is the mean energy of the middle 80% of its filled states, over all its element's atoms, and its marks are the means around their 10% and 90% points. Its count includes its share of the bonds, so a formally empty shell has one too.", "What a shell has below the lowest energy that is counted, as in the 2s bands of N, O and F, is left out, so its count can be short.", "Energies are from the Fermi level, and states are counted down to −12 eV, or −17 for Bi 6s. A shell may have gaps between its marks, so its centre is a mean and needn't be a level. Weight in a distant band can pull a mark far out, and the centre too.", "Densities of states are of both spins, and are converged to about 5%, except beside narrow peaks and in dips. Those at the Fermi level are averaged over about 0.1 eV, so beside a steep edge they take in its tail.", "The rest of the states lies in shells that aren't named, such as most elements' outer s, or in no orbital, as between the atoms.", "These states are calculated without spin–orbit coupling, which would split Bi 6p."], "caution": "The crystal's structure or ground state is in some doubt; see the notes after the results.", "values": {"filled_shells": {"Bi 6s": {"electrons_per_atom": 1.6, "centre_eV": -8.46, "lower_mark_eV": -11.4, "upper_mark_eV": -0.5}, "Bi 6p": {"electrons_per_atom": 1.1, "centre_eV": -5.92, "lower_mark_eV": -8.0, "upper_mark_eV": -2.7}, "P 3p": {"electrons_per_atom": 1.1, "centre_eV": -5.93, "lower_mark_eV": -9.8, "upper_mark_eV": -3.0}, "O 2p": {"electrons_per_atom": 5.0, "centre_eV": -3.57, "lower_mark_eV": -7.7, "upper_mark_eV": -1.4}}, "states_at_the_fermi_level_per_eV_per_atom": 0.28, "mean_states_per_eV_per_atom_in_ranges_from_the_fermi_level": {"−1.5 to 0 eV": 0.32, "−0.3 to 0 eV": 0.23, "0 to 0.3 eV": 0.26, "0 to 1.5 eV": 0.066}, "shares_at_the_fermi_level_percent": {"O 2p": 68, "Bi 6s": 24, "P 3p": 2, "Bi 6p": 1, "the rest": 6}, "states_at_the_fermi_level_per_eV_per_atom_of_its_element": {"Bi 6s": 0.66, "Bi 6p": 0.019, "P 3p": 0.024, "O 2p": 0.27}}, "structure": {"cell": {"a": 5.111, "b": 8.579, "c": 7.375, "beta": 110.13}, "sites": [["Bi", "2a", 0.2164, 0, 0.225], ["P", "2a", 0.2012, 0.7319, 0.5982], ["P", "2a", 0.4072, 0.3166, 0.017], ["O", "2a", 0.059, 0.2004, 0.3502], ["O", "2a", 0.1103, 0.8298, 0.4159], ["O", "2a", 0.2167, 0.4579, -0.0276], ["O", "2a", 0.2586, 0.1605, -0.0017], ["O", "2a", 0.3576, 0.584, 0.5855], ["O", "2a", 0.3998, 0.8098, 0.1014], ["O", "2a", 0.4058, 0.8422, 0.7611]], "relaxed_in": "r²SCAN", "starting_structure": "a calculated one from the Materials Project"}, "ground_state": {"method": "r²SCAN", "program": "our DFT code", "energy_above_hull_meV_per_atom": 109, "magnetic_order": "none"}, "notes_on_the_results": {"notes": ["Within 1.5 eV of the Fermi level the density of states, per eV and atom and averaged over about 0.1 eV, is highest (1.23) at −1.35 eV. It stays above half of that from −1.73 to −1.18 eV, which reaches beyond those 1.5 eV. Within 1.5 eV of the Fermi level it is lowest (0.000) at the upper end of that range.", "The remaining notes are on the crystal's structure and ground state.", "By the formula's charges, its Bi has a partly filled s shell, so in the real crystal those ions may split into two valences and open a gap. In our tests BaBiO₃, SrBiO₃ and BiO₂ were metals with one Bi site, but had gaps in lower forms with two."]}, "run_times": {"this_property": ["Our DFT code, r²SCAN single point with density of states (20 atoms, 160 k-points, 1,120-point k-mesh for the density of states): 79 s on 16 vCPUs (AMD EPYC)."]}}